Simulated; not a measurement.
{"formula": "ScNi2Sb2", "space_group": "P4/nmm", "property": "electric field gradients and quadrupole couplings", "method": {"name": "r²SCAN", "program": "our DFT code", "known_error": "In our tests on 74 crystals, 83 quadrupole couplings of various elements lay typically 10% from the measured ones, and within 25% four times in five, though small ones can be far off."}, "notes": ["The gradients are for atoms at rest. Vzz is the tensor's principal value of largest size. A coupling is the size of eQVzz/h, for the isotope's tabulated quadrupole moment Q (Stone, IAEA, INDC(NDS)-0833, 2021). A site's number counts its element's sites in the structure's order.", "Spin–orbit coupling is left out, which can move the gradients at and beside Sb. In our tests it moved some heavy elements' by next to nothing, and Bi's in Bi₂Se₃ by over half."], "caution": "Some of these results are doubtful; see the notes after them.", "values": {"sites": {"Sc": {"Vzz_1e21_V_per_m2": 1.27, "asymmetry": 0.0, "isotope": "45Sc", "quadrupole_coupling_size_MHz": 6.75, "highest_NQR_line_MHz": 1.45}, "Ni1": {"Vzz_1e21_V_per_m2": 0.36, "asymmetry": 0.0, "isotope": "61Ni", "quadrupole_coupling_size_MHz": 1.43, "highest_NQR_line_MHz": 0.714}, "Ni2": {"Vzz_1e21_V_per_m2": -2.98, "asymmetry": 0.0, "isotope": "61Ni", "quadrupole_coupling_size_MHz": 11.7, "highest_NQR_line_MHz": 5.84}, "Sb1": {"Vzz_1e21_V_per_m2": -18.2, "asymmetry": 0.0, "Vzz_axis": "along c", "isotope": "121Sb", "quadrupole_coupling_size_MHz": 238, "highest_NQR_line_MHz": 71.5}, "Sb2": {"Vzz_1e21_V_per_m2": -5.09, "asymmetry": 0.0, "Vzz_axis": "along c (towards a neighbouring Ni)", "isotope": "121Sb", "quadrupole_coupling_size_MHz": 66.8, "highest_NQR_line_MHz": 20.0}}}, "structure": {"origin_choice": 2, "cell": {"a": 4.243, "c": 10.39}, "sites": [["Sc", "2c", 0.25, 0.25, 0.1975], ["Ni", "2a", 0.75, 0.25, 0], ["Ni", "2c", 0.25, 0.25, 0.6339], ["Sb", "2b", 0.75, 0.25, 0.5], ["Sb", "2c", 0.25, 0.25, 0.8679]], "relaxed_in": "r²SCAN", "starting_structure": "a guess, made by putting other elements into a known structure and scaling its cell"}, "ground_state": {"method": "r²SCAN", "program": "our DFT code", "energy_above_hull_meV_per_atom": 281, "magnetic_order": "none"}, "notes_on_the_results": {"notes": ["By Löwdin's projections, Sb1's p orbital along the axis of Vzz holds 1.39 electrons, and the two across it 1.06 each on average; Sb2's p orbital along the axis of Vzz holds 1.34 electrons, and the two across it 1.32 each on average. These counts move charge from anions to cations, so they compare only between sites with like neighbours, and to about 0.03 electron. They can explain a change of tens of percent in a gradient, but no smaller one.", "The gradient at Ni1 and Ni2 is less sure than the known error says. In our repeats of gradients over 0.3 × 10²¹ V/m² that passed our other checks, our DFT code's and VASP's sizes differed by over a quarter at 17 of 48 sites of Ni and 12 of 44 of Ir, against 4% of all others.", "At Sc, Ni1 and Ni2, a coarser mesh of k-points may change the gradient by up to a quarter, or by 0.04 × 10²¹ V/m² where it is small.", "The remaining notes are on the crystal's structure and ground state.", "The crystal's relaxation moved far from the starting structure."]}, "run_times": {"this_property": ["Our DFT code, r²SCAN single point with electric field gradients (10 atoms, 2,250 k-points): 36 s on 16 vCPUs (Intel Xeon).", "Our DFT code, r²SCAN single point with electric field gradients (10 atoms, 968 k-points): 21 s on 4 vCPUs (AMD EPYC).", "Our DFT code, r²SCAN single point (10 atoms, 486 k-points): 18 s on 4 vCPUs (AMD EPYC).", "Together these used 12 vCPU-minutes."]}}